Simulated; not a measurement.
{"formula": "HoReB4", "space_group": "Pbam", "property": "orbital make-up of the electronic states", "method": {"name": "r²SCAN, with Löwdin's projections of the states", "program": "our DFT code", "known_error": "In our tests on 61 crystals, our DFT code and VASP agreed within 0.05 eV on a centre and 1 point on a share nine times in ten, but another choice of orbitals often changes a share by 10 to 60% of itself, and typically moves a centre by 0.1 eV, or by 0.3 for an early metal's d and 0.7 for a metal's p."}, "notes": ["Our DFT code projects the states on free atoms' orbitals, made orthogonal by Löwdin's method, and our own script averages over energy, so counts and shares are approximate.", "A shell's centre is the mean energy of the middle 80% of its filled states, over all its element's atoms, and its marks are the means around their 10% and 90% points. Its count includes its share of the bonds, so a formally empty shell has one too.", "Energies are from the Fermi level, and states are counted down to −12 eV, or −17 for Ho 5d and B 2p. A shell may have gaps between its marks, so its centre is a mean and needn't be a level. Weight in a distant band can pull a mark far out, and the centre too.", "Densities of states are of both spins, and are converged to about 5%, except beside narrow peaks and in dips. Those at the Fermi level are averaged over about 0.1 eV, so beside a steep edge they take in its tail.", "The rest of the states lies in shells that aren't named, such as most elements' outer s, or in no orbital, as between the atoms. Most metals' empty p shells aren't projected on, so their neighbours' counts and shares take in part of that weight.", "The d shell of Ho is wide enough to take in part of the neighbours' states, so its weight in the filled states and at the Fermi level can be too high.", "These states are calculated without spin–orbit coupling, which would split Re 5d.", "The remaining notes are on the crystal's structure and ground state.", "Ho is calculated as trivalent, with its 4f electrons held in the core, so their moment and levels are left out. Its PAW file is pslibrary's, regenerated with an added f projector that was set by agreement with VASP.", "The ground state's values with spin–orbit coupling are our DFT code's without it, plus the changes that VASP finds in r²SCAN, since our DFT code can't add it with our PAW files that hold 4f electrons in the core."], "structure": {"cell": {"a": 5.943, "b": 11.495, "c": 3.598}, "sites": [["Ho", "4g", 0.1263, 0.1501, 0], ["Re", "4g", 0.1329, 0.4129, 0], ["B", "4h", 0.0227, 0.6923, 0.5], ["B", "4h", 0.114, 0.5475, 0.5], ["B", "4h", 0.1366, 0.9687, 0.5], ["B", "4h", 0.2124, 0.8153, 0.5]], "relaxed_in": "r²SCAN", "starting_structure": "a calculated one from the Materials Project"}, "values": {"filled_shells": {"Ho 5d": {"electrons_per_atom": 2.1, "centre_eV": -4.42, "lower_mark_eV": -10.1, "upper_mark_eV": -1.3}, "Re 5d": {"electrons_per_atom": 5.7, "centre_eV": -3.74, "lower_mark_eV": -7.9, "upper_mark_eV": -0.9}, "B 2p": {"electrons_per_atom": 2.5, "centre_eV": -5.12, "lower_mark_eV": -10.0, "upper_mark_eV": -2.2}}, "states_at_the_fermi_level_per_eV_per_atom": 0.25, "mean_states_per_eV_per_atom_in_ranges_from_the_fermi_level": {"−1.5 to 0 eV": 0.16, "−0.3 to 0 eV": 0.22, "0 to 0.3 eV": 0.33, "0 to 1.5 eV": 0.24}, "shares_at_the_fermi_level_percent": {"Re 5d": 58, "B 2p": 22, "Ho 5d": 17, "the rest": 4}, "states_at_the_fermi_level_per_eV_per_atom_of_its_element": {"Ho 5d": 0.25, "Re 5d": 0.88, "B 2p": 0.084}}, "ground_state": {"method": "r²SCAN", "program": "our DFT code", "energy_above_hull_meV_per_atom": 0, "magnetic_order_without_4f_moments": "none"}, "notes_on_the_results": {"notes": ["Within 1.5 eV of the Fermi level the density of states, per eV and atom and averaged over about 0.1 eV, is highest (0.47) at the lower end of that range. Within 1.5 eV of the Fermi level it is lowest (0.003) at −0.90 eV."]}, "run_times": {"this_property": ["Our DFT code, r²SCAN single point with density of states (24 atoms, 180 k-points, 1,188-point k-mesh for the density of states): 73 s on 16 vCPUs (AMD EPYC)."]}}